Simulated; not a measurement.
{"formula": "Sr2CdCl6", "space_group": "P2_1/c", "property": "orbital make-up of the electronic states", "method": {"name": "r²SCAN+rVV10, with Löwdin's projections of the states", "program": "our DFT code", "known_error": "In our tests on 61 crystals, our DFT code and VASP agreed within 0.05 eV on a centre and 1 point on a share nine times in ten, but another choice of orbitals often changes a share by 10 to 60% of itself, and typically moves a centre by 0.1 eV, or by 0.3 for an early metal's d and 0.7 for a metal's p."}, "notes": ["Our DFT code projects the states on free atoms' orbitals, made orthogonal by Löwdin's method, and our own script averages over energy, so counts and shares are approximate.", "A shell's centre is the mean energy of the middle 80% of its filled states, over all its element's atoms, and its marks are the means around their 10% and 90% points. Its count includes its share of the bonds, so a formally empty shell has one too.", "In our tests against measurement (in arXiv:1505.05245 and arXiv:2007.11150), r²SCAN put the d states of Zn and Cd 1.6 to 3.2 eV too high.", "Energies are from the valence-band top, and states are counted down to −17 eV. A shell may have gaps between its marks, so its centre is a mean and needn't be a level. Weight in a distant band can pull a mark far out, and the centre too.", "The shares of the highest filled and the lowest empty state are means over any states that are degenerate with them. Those within 0.3 eV can differ, since a flatter band nearby can outweigh that state.", "The empty d shell of Sr is projected on for the shares, and not for the counts.", "The d shell of Sr is wide enough to take in part of the neighbours' states, so its weight in the filled states can be too high.", "The remaining notes are on the crystal's structure and ground state.", "The gap of a halide in r²SCAN+rVV10 is typically 25 to 35% too narrow, by our tests."], "caution": "Some of these results are doubtful; see the notes after them.", "structure": {"cell": {"a": 6.498, "b": 7.645, "c": 11.239, "beta": 123.82}, "sites": [["Sr", "4e", 0.2861, 0.1114, 0.7454], ["Cd", "2a", 0, 0, 0], ["Cl", "4e", 0.1359, 0.0353, 0.2608], ["Cl", "4e", 0.2181, 0.6896, 0.0585], ["Cl", "4e", 0.3965, 0.17, 0.0608]], "relaxed_in": "r²SCAN+rVV10", "starting_structure": "a calculated one from the Alexandria database"}, "values": {"filled_shells": {"Cd 4d": {"electrons_per_atom": 10.0, "centre_eV": -6.47, "lower_mark_eV": -6.6, "upper_mark_eV": -5.9}, "Cl 3p": {"electrons_per_atom": 5.7, "centre_eV": -1.36, "lower_mark_eV": -2.7, "upper_mark_eV": -0.3}}, "shares_within_0.3_eV_of_the_valence_band_top_percent": {"Cl 3p": 94, "Cd 4d": 5, "Sr 4d": 1, "the rest": 1}, "shares_within_0.3_eV_of_the_conduction_band_bottom_percent": {"Cl 3p": 18, "Sr 4d": 2, "the rest": 80}, "shares_of_the_highest_filled_state_percent": {"Cl 3p": 95, "Cd 4d": 4}, "shares_of_the_lowest_empty_state_percent": {"Cl 3p": 14, "Sr 4d": 1, "the rest": 85}}, "ground_state": {"method": "r²SCAN+rVV10", "program": "our DFT code", "energy_above_hull_meV_per_atom": 16, "magnetic_order": "none"}, "notes_on_the_results": {"notes": ["The rest of the states lies in shells that aren't named, such as most elements' outer s, or in no orbital, as between the atoms. At the conduction-band bottom it is so large that the named shells are a poor description. Most metals' empty p shells aren't projected on, so their neighbours' counts and shares take in part of that weight."]}, "run_times": {"this_property": ["Our DFT code, r²SCAN+rVV10 single point with density of states, 2 runs (18 atoms, 48 k-points, 432-point k-mesh for the density of states): 65 to 70 s each on 16 vCPUs (Intel Xeon).", "Of these, the runs added for the analysis of the shells (methods run: r²SCAN+rVV10) used 17 vCPU-minutes.", "Of these, the runs added for the analysis of the band edges (methods run: r²SCAN+rVV10) used 19 vCPU-minutes.", "A calculation may also rest on runs that weren't added for it."]}}